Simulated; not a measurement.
{"formula": "Bi4VTe7", "space_group": "P-3m1", "property": "magnetic ground state among collinear orders", "method": {"name": "r²SCAN+rVV10", "program": "dft", "known_error": "On insulators without a U in our tests, it told rightly whether a magnet has a net moment or is an antiferromagnet in 124 of 135, missed measured ordered moments by 0.4 μB on average, and gave an order to 9 of 22 that really have none. Its competing phases and elements may have used one too. Put on one zero, their energies agreed within 0.13 meV per atom in nine of ten, but about one magnetic run in fifty ended in another state."}, "notes": ["The moments are spins alone, and a site's is that within a sphere whose radius is about 0.4 of its atom's shortest bond.", "A label such as Te4 counts that element's sites, in the structure's order.", "The values with spin–orbit coupling rest on a further run, with no atom moved and the spins started along c. All the others leave it out.", "Without spin–orbit coupling, the gap in r²SCAN+rVV10 of a compound of Pb, Bi or Po can be far wider than the real one, as it is in PbTe and Bi₂Te₃.", "With spin–orbit coupling a gap in r²SCAN+rVV10 is usually too narrow, so it needn't be nearer the real one than the gap without."], "caution": "Some of these results are doubtful; see the notes after them.", "structure": {"cell": {"a": 4.337, "c": 24.311}, "sites": [["Bi", "2d", "1/3", "2/3", 0.1478], ["Bi", "2d", "1/3", "2/3", 0.4151], ["V", "1a", 0, 0, 0], ["Te", "1b", 0, 0, 0.5], ["Te", "2c", 0, 0, 0.2185], ["Te", "2d", "1/3", "2/3", 0.6564], ["Te", "2d", "1/3", "2/3", 0.9401]], "relaxed_in": "r²SCAN+rVV10", "starting_structure": "a calculated one from the Open Quantum Materials Database"}, "values": {"magnetic_order": "ferromagnetic", "kind_of_order_is_decided_in_this_method": false, "net_moment_μB_per_formula_unit": 3.0, "magnetisation_T": 0.088, "site_moments_μB": {"V": 2.71, "Te4": -0.04}, "with_spin_orbit": {"sizes_of_spin_moments_μB": {"V": 2.67}, "net_spin_moment_μB_per_formula_unit": 2.9}, "without_it_on_the_same_k_points": {"sizes_of_spin_moments_μB": {"V": 2.71}, "net_spin_moment_μB_per_formula_unit": 3.0}, "list_of_orders": [{"order": "spins opposed in none of the V–V pairs at 4.34 Å and all at 24.31 Å", "energy_meV_per_magnetic_atom": 0.0}, {"order": "parallel spins", "energy_meV_per_magnetic_atom": 0}, {"order": "spins opposed in 1/3 of the V–V pairs at 4.34 Å and half at 24.31 Å", "energy_meV_per_magnetic_atom": 13.7}, {"order": "spins opposed in 2/3 of the V–V pairs at 4.34 Å and all at 24.31 Å", "energy_meV_per_magnetic_atom": 31}]}, "ground_state": {"method": "r²SCAN+rVV10", "program": "dft", "energy_above_hull_meV_per_atom": 23}, "notes_on_the_results": {"notes": ["By their coarse meshes of k-points, the list's energies can be several meV off.", "The magnetic order is undecided, since the lowest states are too close to rank with confidence. One of them has opposed spins and no net moment, and the values are for another.", "This is the lowest state found from six collinear starts. The list's distances and energies, per V, are from rougher runs with fewer k-points, on the structure relaxed from parallel spins. With the full k-points, and relaxed only where that promised a gain, the best other state lies within 0.1 meV per V of it. The list leaves out further states, from +31 up."]}}